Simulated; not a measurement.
{"formula": "Tl2Rh2USe6", "space_group": "C2/m", "property": "orbital make-up of the electronic states", "method": {"name": "r²SCAN+rVV10, with Löwdin's projections of the states", "program": "our DFT code", "known_error": "In our tests on 61 crystals, our DFT code and VASP agreed within 0.05 eV on a centre and 1 point on a share nine times in ten, but another choice of orbitals often changes a share by 10 to 60% of itself, and typically moves a centre by 0.1 eV, or by 0.3 for an early metal's d and 0.7 for a metal's p."}, "notes": ["Our DFT code projects the states on free atoms' orbitals, made orthogonal by Löwdin's method, and our own script averages over energy, so counts and shares are approximate.", "A shell's centre is the mean energy of the middle 80% of its filled states, over all its element's atoms, and its marks are the means around their 10% and 90% points. Its count includes its share of the bonds, so a formally empty shell has one too.", "Energies are from the Fermi level, and states are counted down to −12 eV, or −17 for Tl 6s, Tl 6p, U 6d and Se 4p. A shell may have gaps between its marks, so its centre is a mean and needn't be a level. Weight in a distant band can pull a mark far out, and the centre too.", "In reality the 5f states of U are much changed by spin–orbit coupling and by correlation, which are left out, so their figures are only a rough guide.", "Densities of states are of both spins, and are converged to about 5%, except beside narrow peaks and in dips. Those at the Fermi level are averaged over about 0.1 eV, so beside a steep edge they take in its tail.", "The rest of the states lies in shells that aren't named, such as most elements' outer s, or in no orbital, as between the atoms. Most metals' empty p shells aren't projected on, so their neighbours' counts and shares take in part of that weight.", "The d shell of U is wide enough to take in part of the neighbours' states, so its weight in the filled states and at the Fermi level can be too high.", "These states are calculated without spin–orbit coupling, which would split Se 4p and Tl 6p.", "The remaining notes are on the crystal's structure and ground state.", "A partly filled 5f shell has several states in r²SCAN, and a calculation can end in one that is up to 0.1 eV per atom above the lowest, with another gap and another ranking of the magnetic orders.", "The ground state's moments on uranium are the spins alone, without the orbital moments that spin–orbit coupling brings. The real moments on uranium, and their order, may be quite different, or they may vanish.", "r²SCAN puts the filled 5f levels of uranium too high and the empty ones too low, which can close a gap, and then makes its magnetic order unreliable.", "r²SCAN+rVV10 can give a metal moments that are too large, or that the real one lacks, and can choose the wrong order."], "structure": {"cell": {"a": 6.355, "b": 11.102, "c": 8.121, "beta": 103.01}, "sites": [["Tl", "4g", 0, 0.1511, 0], ["Rh", "4h", 0, 0.3336, 0.5], ["U", "2c", 0, 0, 0.5], ["Se", "4i", 0.3175, 0, 0.3088], ["Se", "8j", 0.2378, 0.1835, 0.6909]], "relaxed_in": "r²SCAN+rVV10", "starting_structure": "a calculated one from the Alexandria database"}, "values": {"filled_shells": {"Tl 6s": {"electrons_per_atom": 1.8, "centre_eV": -5.81, "lower_mark_eV": -7.5, "upper_mark_eV": -2.3}, "Tl 6p": {"electrons_per_atom": 1.0, "centre_eV": null, "lower_mark_eV": null, "upper_mark_eV": -1.3}, "Rh 4d": {"electrons_per_atom": 8.0, "centre_eV": -3.2, "lower_mark_eV": -5.2, "upper_mark_eV": -1.4}, "U 6d": {"electrons_per_atom": 2.5, "centre_eV": null, "lower_mark_eV": null, "upper_mark_eV": -1.9}, "U 5f": {"electrons_per_atom": 3.0, "centre_eV": -1.18, "lower_mark_eV": -2.9, "upper_mark_eV": -0.3}, "Se 4p": {"electrons_per_atom": 4.3, "centre_eV": -3.66, "lower_mark_eV": -5.8, "upper_mark_eV": -1.5}}, "states_at_the_fermi_level_per_eV_per_atom": 0.27, "mean_states_per_eV_per_atom_in_ranges_from_the_fermi_level": {"−1.5 to 0 eV": 0.43, "−0.3 to 0 eV": 0.24, "0 to 0.3 eV": 0.46, "0 to 1.5 eV": 0.83}, "shares_at_the_fermi_level_percent": {"U 5f": 33, "Rh 4d": 22, "Se 4p": 22, "Tl 6p": 15, "U 6d": 2, "Tl 6s": 1, "the rest": 6}, "states_at_the_fermi_level_per_eV_per_atom_of_its_element": {"Tl 6s": 0.013, "Tl 6p": 0.22, "Rh 4d": 0.33, "U 6d": 0.049, "U 5f": 0.97, "Se 4p": 0.11}}, "ground_state": {"method": "r²SCAN+rVV10", "program": "our DFT code", "energy_above_hull_meV_per_atom": 36, "magnetic_order": "ferromagnetic"}, "notes_on_the_results": {"notes": ["Part of Tl 6p lies far down, among the s bands, which pull its lower mark down to −13.8 eV, and can pull its centre too, which comes out at −5.28 eV, so neither is given as a value.", "Part of U 6d lies far down, among the s bands, which pull its lower mark down to −13.9 eV, and can pull its centre too, which comes out at −5.20 eV, so neither is given as a value.", "Within 1.5 eV of the Fermi level the density of states, per eV and atom and averaged over about 0.1 eV, is highest (1.18) at +1.30 eV. Within 1.5 eV of the Fermi level it is lowest (0.018) at −0.60 eV.", "The remaining notes are on the crystal's structure and ground state.", "Spin–orbit coupling takes the ground state's density of states at the Fermi level from 0.27 to 0.50 per eV per atom."]}, "run_times": {"this_property": ["Our DFT code, r²SCAN+rVV10 single point with density of states (11 atoms, 245 k-points, 1,296-point k-mesh for the density of states, spin-polarised): 3.1 min on 16 vCPUs (Intel Xeon)."]}}